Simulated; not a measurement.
{"formula": "MgWO4", "space_group": "P2/c", "property": "the phonon spectrum, its stability, and the vibrational entropy and zero-point energy", "method": {"name": "harmonic phonons, starting from the crystal as relaxed in r²SCAN", "program": "dft", "settings": {"functional": "r2SCAN"}, "run_in": "r²SCAN", "as_run": ["Harmonic phonons with r²SCAN, by frozen waves at 10 distinct wavevectors, interpolated by phonopy from a superlattice that is at least 13 Å across. The LO–TO splitting is from Born charges and ε∞ found by perturbation theory with r²SCAN."], "by_quantity": ["standard entropy: r²SCAN, harmonic, at 298 K", "heat capacity: r²SCAN, harmonic, at constant volume, at 298 K", "highest phonon at Γ without LO–TO splitting: r²SCAN, harmonic"], "in_general": "Force constants come from frozen waves, after relaxing the crystal again if the functional is another, and the LO–TO splitting from Born charges. Anharmonicity is left out, so a structure that heat keeps stable can have imaginary modes. Soft modes depend strongly on the cell, and therefore on the functional. Nine in ten simple crystals' entropies lie within 6% of measured ones (76 tests; CRC Handbook; Robie and Hemingway, 1995). The DFT code gives the forces and Born charges. Our own scripts find the force constants and frequencies at the calculated wavevectors. phonopy interpolates between them, and the scripts sum over its modes."}, "notes": ["Harmonic phonons with r²SCAN, by frozen waves at 10 distinct wavevectors, interpolated by phonopy from a superlattice that is at least 13 Å across. The LO–TO splitting is from Born charges and ε∞ found by perturbation theory with r²SCAN.", "Dispersion: every mode's frequency in cm⁻¹ along three lines from Γ, in the reciprocal axes of the conventional cell, up to the wave that doubles the primitive cell. A point with * is interpolated. At ζ = 0 the modes have the field of a long wave along that line."], "structure": {"cell": {"a": 4.685, "b": 5.687, "c": 4.923, "beta": 90.5}, "sites": [["Mg", "2e", 0, 0.1712, 0.25], ["W", "2f", 0.5, 0.6827, 0.25], ["O", "4g", 0.243, 0.1229, 0.5995], ["O", "4g", 0.284, 0.3925, 0.0634]], "relaxed_in": "r²SCAN", "starting_structure": "a measured one from the Crystallography Open Database"}, "values": {"has_no_imaginary_phonon_by_r²SCAN": true, "lowest_optical_phonon_at_Γ_(negative_if_imaginary)_by_r²SCAN_in_cm⁻¹": 98, "highest_phonon_at_Γ_without_the_LO_shift_by_r²SCAN_in_cm⁻¹": 921, "lowest_phonon_among_the_waves_that_double_the_cell_(negative_if_imaginary)_by_r²SCAN_in_cm⁻¹": 43, "most_imaginary_phonon_(negative_or_0_if_there_is_none)_by_r²SCAN_in_cm⁻¹": 0, "top_of_the_phonon_spectrum_by_r²SCAN_in_cm⁻¹": 929, "mean_phonon_frequency_by_r²SCAN_in_cm⁻¹": 410, "ratio_of_the_lowest_phonon_gap's_upper_edge_to_its_lower_(1_if_there_is_no_gap)_by_r²SCAN": 1, "zero-point_energy_by_r²SCAN_in_meV_per_atom": 76.2, "vibrational_entropy_at_298_K_by_r²SCAN_in_J/(K·mol_of_atoms)": 16.8, "harmonic_heat_capacity_at_298_K_by_r²SCAN_in_J/(K·mol_of_atoms)": 17.9}, "notes_on_the_results": {"notes": ["Stability: no mode is imaginary at the wavevectors that were calculated, and the interpolation finds none between them, though it can miss a weak instability to a uniform strain.", "At Γ the optical modes are at 98, 153, 186, 197, 220, 245, 268, 269, 277, 284, 300, 302, 318, 338, 348, 355, 360, 365, 396, 425, 446, 468, 507, 514, 552, 569, 678, 683, 717, 785, 813, 874 and 921 cm⁻¹. That is without the field of a longitudinal wave, with which the highest is 924 cm⁻¹. The whole spectrum's top is 929 cm⁻¹.", "On the zone's boundary, where a wave doubles the cell, the lowest mode at each point is 43 cm⁻¹ at q = (0, 1/2, 0), 84 cm⁻¹ at q = (1/2, 0, 0), 92 cm⁻¹ at q = (1/2, 1/2, 0), 94 cm⁻¹ at q = (0, 0, 1/2), 100 cm⁻¹ at q = (0, 1/2, 1/2), 101 cm⁻¹ at q = (1/2, 0, 1/2) and 102 cm⁻¹ at q = (1/2, 1/2, 1/2). The softest has 82% of its kinetic energy on W and 10% on O, and moves the atoms mostly along a. W moves furthest. Here q is in the reciprocal axes of the conventional cell.", "The spectrum has no gap wider than 6 cm⁻¹.", "The mean frequency is 410 cm⁻¹. By element it is 303 for Mg, 197 for W and 490 for O. At 298 K the root-mean-square displacement along one axis, averaged over all directions, is 0.078 Å for Mg, 0.061 Å for W and 0.077 Å for O.", "The zero-point energy is 76.2 meV per atom, and the vibrational free energy, with it, is 54 meV per atom at 298 K, −23 at 600 K and −179 at 1000 K. At 298 K the entropy is 16.8 and the heat capacity at constant volume 17.9 J/(K·mol of atoms), which is 72% of 3R. These leave out anharmonicity and thermal expansion.", "Along (ζ, 0, 0), ζ = 0: 0 (×3), 98, 153, 186, 204, 220, 247, 268, 269, 284, 294, 300, 312, 318, 338, 348, 360, 365, 396, 419, 425, 446, 489, 507, 514, 552, 598, 678, 683, 717, 813, 874, 903, 921; ζ = 1/4*: 49, 58, 96, 98, 151, 191, 216, 218, 239, 266, 271, 276, 285, 306, 309, 320 (×2), 333, 357, 384, 387, 406, 448, 449, 478, 489, 520, 555, 613, 684, 688, 709, 794, 883, 897, 922; ζ = 1/2: 84, 87, 89, 138, 158, 192, 213, 220, 236, 267, 270, 276, 280, 297, 303, 307, 317, 346, 349, 359, 394, 414, 447, 462, 466, 472, 523, 560, 632, 689, 692, 696, 776, 890, 894, 920.", "Along (0, ζ, 0), ζ = 0: 0 (×3), 98, 153, 186, 197, 220, 245, 269, 277, 280, 284, 300, 302, 318, 343, 355, 360, 365, 396, 406, 425, 464, 468, 514, 547, 552, 569, 678, 717, 772, 785, 813, 921, 924; ζ = 1/4*: 22, 49, 76, 98, 162, 166, 211, 234, 252, 274, 276, 278, 278, 297, 299, 322, 326, 358, 361, 384, 392, 412, 423, 459, 459, 508, 539, 558, 572, 679, 719, 771, 782, 810, 919, 926; ζ = 1/2: 43, 79, 95, 120, 147, 164, 214, 245, 256, 269, 270, 282, 289, 291, 303, 305, 333, 353, 375, 376, 406, 414, 418, 452, 454, 500, 535, 560, 574, 680, 721, 770, 781, 806, 916, 929.", "Along (0, 0, ζ), ζ = 0: 0 (×3), 98, 153, 186, 197, 220, 268, 269, 272, 278, 284, 300, 318, 337, 338, 348, 360, 365, 396, 410, 425, 446, 469, 507, 514, 552, 678, 683, 717, 723, 813, 852, 874, 921; ζ = 1/4*: 56, 58, 104, 120, 152, 176, 197, 217, 246, 261, 278 (×2), 291, 296, 311, 327, 338, 357, 358, 366, 386, 406, 425, 445, 470, 492, 527, 551, 673, 699, 705, 724, 822, 847, 881, 912; ζ = 1/2: 94 (×2), 129 (×2), 160 (×2), 221 (×2), 244 (×2), 266 (×2), 287 (×2), 327 (×2), 343 (×2), 361 (×2), 385 (×2), 442 (×2), 476 (×2), 543 (×2), 681 (×2), 718 (×2), 837 (×2), 895 (×2)."]}, "run_times": {"this_calculation": ["r²SCAN single point, 85 runs: from 8 s (12 atoms, 96 k-points) to 1.9 min (24 atoms, 48 k-points) on 4 vCPUs, summing to 76 min.", "r²SCAN single point, 37 runs (48 atoms, 24 k-points): 19 s to 2.1 min each on 16 vCPUs, summing to 25 min.", "r²SCAN DFPT permittivity and Born charges with their ground state (12 atoms, 72 k-points, 288-point k-mesh for the field's response in a reduced basis): 76 s on 16 vCPUs (Intel Xeon).", "phonopy, phonon spectrum and thermal properties from given force constants (12 atoms): 4 s on 4 vCPUs (AMD EPYC).", "phonopy, phonon dispersion from given force constants (12 atoms): 2 s on 4 vCPUs (AMD EPYC).", "Together these used 12 vCPU-hours."]}}